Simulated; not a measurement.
{"subject": "A step of wet etching: the Ge–H bond of Ge(GeH₃)₃–H, attacked in water by OH⁻, with 3 further water molecules", "context": "The cluster is a free molecule that stands for one site of germanium, with no lattice to hold it. The etchant is met in TMAH, KOH and ammonia baths. Clusters and etchants are crossed systematically, so this needn't be a workable etch, and one step's rate isn't a film's etch rate.", "cluster_smiles": "[GeH3][Ge:1]([GeH3])([GeH3])[H:2]", "etchant_smiles": "[OH-:3]", "numbered_atoms": "1 is the centre, 2 leaves it, and 3 or an atom like it attacks. Protons on N, O, S and halogens are free to move, so the names are of the starting forms.", "total_charge": -1, "method": {"search": "A learned potential (OrbMol-v2), with a correction for the solvent that we fitted to DFT, searched at random for the complexes, intermediates and saddles, with protons passing directly or by way of the other molecules. It kept only paths on which the named etchant breaks the named bond, though a water may bind the centre too, and which leave the cluster's other bonds whole. So an attack by another of the molecules, on another bond or on a capping group may be faster. Most of that search ran on a quicker network that we taught to copy the potential, which then refined the lowest. All structures are closed shells, so no path by way of radicals, or of the solid's own electrons and holes, was searched.", "structures_and_vibrations": "B3LYP-D4 in PySCF, in a C-PCM continuum of water with SMD's radii (but at least 2 Å for metals), then converged the lowest candidates, followed each saddle downhill to both its ends by relaxations in short steps, and gave the vibrations, by differences of its forces. Its basis is def2-SVP on H to F, and def2-TZVP on heavier atoms without the main groups' f functions, with diffuse functions on N, chalcogens and halogens. Every structure, vibration and energy here is from DFT or beyond. ", "energies": "Final energies are single points by PySCF, in the def2-TZVPD basis with density fitting, in SMD's continuum of water at 25 °C, with SMD18's radii for Br and I and at least 2 Å for each metal. Elements past Kr have def2's scalar-relativistic core potentials, and there is no other relativity, no spin–orbit coupling and no counterpoise correction. The second continuum is C-PCM, with 1.2 times the van der Waals radii (1.32 Å for H, and at least 2.4 Å for metals) and no surface tensions. The values in a vacuum are on the same structures. There most ions with two or more negative charges don't bind their last electrons, which only the basis holds in. CCSD(T) is a composite estimate of its basis limit in a vacuum, with ωB97M-V's solvation energy added: Hartree–Fock in quadruple zeta, MP2's correlation extrapolated from triple and quadruple zeta (both by PySCF), and Psi4's DLPNO-CCSD(T) less its local MP2 in triple zeta, with its normal cut-offs, but for a tight one on pairs and looser ones on triples. The bases are jun-cc-pV(n+d)Z for H, B to F and Al to Cl, cc-pwCVnZ for the d block, and aug-cc-pwCVnZ less its highest diffuse shell for the heavier p block, with core potentials from Cu on. The d block's outer cores and the heavier p block's d shells are correlated, and other cores are frozen. On 14 small reactions of ours, the local approximation was 0.014 eV (0.6% of their mean size) from canonical CCSD(T) on average, and at most 0.04 eV (3%), and bound every complex a little too weakly.", "charges_and_bond_orders": "Charges, Wiberg's bond orders (both in intrinsic atomic orbitals) and frontier levels are ωB97M-V's in SMD. Atoms are numbered by their lines in that point's own structure, and angles are in degrees.", "free_energies": "A free energy adds to each method's energy the zero-point and thermal terms of a rigid rotor and harmonic oscillator, with Grimme's free-rotor entropy for soft modes, at 1 mol/L. Each state is the lowest arrangement that was found for it, with no symmetry number or entropy of conformers, so values are for one bond. Changes of conformer and of hydrogen bonds, the moves of protons away from an intermediate's centre or within the reactants' and products' complexes, and a metal's uptake of water are all taken to be fast.", "barriers_and_rates": "The barrier is the largest rise in free energy along the path, from the separate reactants, their complex, or any intermediate that is reached before that rise's top. B3LYP-D4, with estimated thermal terms, judges which minima off the path are so reached. But where such a minimum seemed deep enough to raise the barrier, and its way in lay within about 30 kJ/mol of that top, ωB97M-V at 25 °C settles it for all methods. Every method's barrier is along the path that is lowest by ωB97M-V, which needn't be its own lowest. Rates are Eyring's, with no tunnelling or recrossing. The continuum is that of pure water at 25 °C at every temperature, which is a rough stand-in for a hot or concentrated bath, and its own entropy is counted in the energy. Bringing molecules together costs a gas's entropy here, so a barrier from the separate reactants probably grows too fast with temperature, by roughly 15 kJ/mol in 100 K, and these rates give no reliable activation energy."}, "known_errors": "These calculations missed their check against measurements, in every method. On 31 measured rates of molecules in water, ωB97M-V's barriers are 13 kJ/mol (17%) off on average, which is over a hundredfold in rate. It orders 49 of 53 clearly different pairs of molecules' rates rightly, but its differences are about as far off as the measured ones are large. Against 19 etch rates of Si, Ge and their compounds, each taken as one site's barrier, it's 27 kJ/mol (30%) off, and orders only 16 of 21 clear pairs rightly, so it doesn't predict selectivities. Its 22 activation energies are 30 kJ/mol (51%) too low on average. No molecule tested an oxidation, fluoride's attack on Si, or any bond of Si or Ge but Si–O, and nothing tested HfO₂, ZrO₂, a low-k film or any III–V compound but AlN. For bonds of Ge, ωB97M-V rightly makes SiGe slower than Si in TMAH, but with a barrier 40 kJ/mol (46%) too high. That of Ge in H₂O₂ is 57 (83%) too high, which wrongly makes it slower than Si there, though it really etches far faster. Water's own path also runs in such a bath, so a barrier above water's doesn't mean that this etchant slows the step. In our own tests, three new searches in place of the one, with an earlier and less thorough way of following them up, moved 102 barriers by 4 kJ/mol (6%) on average, 13 of them by over 10, and by at most 26. Converging and vibrating the structures again in a triple-zeta basis on every atom moved 21 smaller cases' barriers by 1.2 kJ/mol (1.4%) on average, and by at most 4. The forces leave out the grid's response. Adding it, on a finer grid, moved 34 structures' free energies by 0.3 kJ/mol on average (0.4% of a typical barrier), and by at most 3.", "separate_reactants": {"about": "The zero of every level is the cluster alone at 1 mol/L, and the etchant together with its waters at 1 mol/L, each in the continuum.", "cluster": {"centre": "Ge2", "centre's_charge": 0.02, "centre's_neighbours": [{"atoms": "Ge2–H8", "group": "H, which leaves", "length_ang": 1.548, "bond_order": 0.96, "charge": -0.07}, {"atoms": "Ge2–Ge1", "group": "GeH₃", "length_ang": 2.437, "bond_order": 0.99, "charge": 0.28, "angle_from_the_leaving_atom": 109}, {"atoms": "Ge2–Ge3", "group": "GeH₃", "length_ang": 2.438, "bond_order": 0.99, "charge": 0.28, "angle_from_the_leaving_atom": 109}, {"atoms": "Ge2–Ge4", "group": "GeH₃", "length_ang": 2.438, "bond_order": 0.99, "charge": 0.28, "angle_from_the_leaving_atom": 109}], "highest_filled_eV": -9.278, "lowest_empty_eV": 1.232}, "etchant_with_its_waters": {"molecules": "OH⁻ + 3 H₂O", "highest_filled_eV": -9.85}}, "mechanism": "direct: no adduct of the new group was found to lie on the path", "lowest_path_found": [{"point": "the reactants' complex", "molecules": "Ge₄H₁₀ + OH⁻ + 3 H₂O", "free_energy_at_25_C_kJ_per_mol": {"ωB97M-V": 28.9, "PBE0-D3(BJ)": 29.4, "r²SCAN-D4": 28.3, "LC-ωPBE-D3(BJ)": 28.4, "ωB97M-V in C-PCM": 38.1}, "energy_without_thermal_terms_by_ωB97M-V_kJ_per_mol": -24.5, "centre": "Ge2", "centre's_charge": 0.02, "centre's_neighbours": [{"atoms": "Ge2–H5", "group": "H, which leaves", "length_ang": 1.547, "bond_order": 0.96, "charge": -0.07}, {"atoms": "Ge2–Ge1", "group": "GeH₃", "length_ang": 2.437, "bond_order": 0.99, "charge": 0.27, "angle_from_the_leaving_atom": 110}, {"atoms": "Ge2–Ge3", "group": "GeH₃", "length_ang": 2.438, "bond_order": 0.99, "charge": 0.28, "angle_from_the_leaving_atom": 108}, {"atoms": "Ge2–Ge4", "group": "GeH₃", "length_ang": 2.437, "bond_order": 0.99, "charge": 0.27, "angle_from_the_leaving_atom": 110}]}, {"point": "held point 1", "what": "No lower saddle was found for this part, in which Ge2–O6 forms and Ge2–H5 breaks. In its place this is the structure relaxed with Ge2–H5 held apart, from which DFT falls to the bonded side when it's let go.", "force_left_on_that_bond_eV_per_ang": 0.05, "free_energy_at_25_C_kJ_per_mol": {"ωB97M-V": 128.1, "PBE0-D3(BJ)": 130.8, "r²SCAN-D4": 126.8, "LC-ωPBE-D3(BJ)": 136.2, "ωB97M-V in C-PCM": 136.8}, "energy_without_thermal_terms_by_ωB97M-V_kJ_per_mol": 74.3, "centre": "Ge2", "centre's_charge": 0.45, "centre's_neighbours": [{"atoms": "Ge2–H5", "group": "H, which leaves", "length_ang": 3.908, "bond_order": 0, "charge": -0.63}, {"atoms": "Ge2–Ge1", "group": "GeH₃", "length_ang": 2.446, "bond_order": 0.97, "charge": 0.28, "angle_from_the_leaving_atom": 85}, {"atoms": "Ge2–Ge3", "group": "GeH₃", "length_ang": 2.453, "bond_order": 0.95, "charge": 0.26, "angle_from_the_leaving_atom": 70}, {"atoms": "Ge2–Ge4", "group": "GeH₃", "length_ang": 2.451, "bond_order": 0.95, "charge": 0.26, "angle_from_the_leaving_atom": 71}, {"atoms": "Ge2–O6", "group": "OH", "length_ang": 1.856, "bond_order": 0.72, "charge": -0.89, "hydrogen_bonds_accepted": 0, "angle_from_the_leaving_atom": 174}], "other_imaginary_modes_counted_as_real_per_cm": ["22i"]}, {"point": "intermediate 1", "what": "an intermediate with the bond broken and a new group on the centre", "molecules": "Ge₄H₁₀O + H⁻ + 3 H₂O", "free_energy_at_25_C_kJ_per_mol": {"ωB97M-V": 118.2, "PBE0-D3(BJ)": 115.1, "r²SCAN-D4": 110.4, "LC-ωPBE-D3(BJ)": 124.4, "ωB97M-V in C-PCM": 124.7}, "energy_without_thermal_terms_by_ωB97M-V_kJ_per_mol": 59.2, "centre": "Ge2", "centre's_charge": 0.44, "centre's_neighbours": [{"atoms": "Ge2–H5", "group": "H, which leaves", "length_ang": 3.57, "bond_order": 0, "charge": -0.55}, {"atoms": "Ge2–Ge1", "group": "GeH₃", "length_ang": 2.452, "bond_order": 0.95, "charge": 0.26, "angle_from_the_leaving_atom": 86}, {"atoms": "Ge2–Ge3", "group": "GeH₃", "length_ang": 2.441, "bond_order": 0.97, "charge": 0.27, "angle_from_the_leaving_atom": 142}, {"atoms": "Ge2–Ge4", "group": "GeH₃", "length_ang": 2.449, "bond_order": 0.95, "charge": 0.25, "angle_from_the_leaving_atom": 90}, {"atoms": "Ge2–O6", "group": "OH", "length_ang": 1.841, "bond_order": 0.74, "charge": -0.86, "hydrogen_bonds_accepted": 1, "angle_from_the_leaving_atom": 39}]}, {"point": "saddle 1", "what": "Between the two ends of its descents, H19 moves from O6 to H5.", "unstable_mode_per_cm": "1303i", "that_mode_mostly_changes": ["H5–H19", "O6–H19"], "free_energy_at_25_C_kJ_per_mol": {"ωB97M-V": 126.5, "PBE0-D3(BJ)": 119.3, "r²SCAN-D4": 109.5, "LC-ωPBE-D3(BJ)": 132.9, "ωB97M-V in C-PCM": 124.4}, "energy_without_thermal_terms_by_ωB97M-V_kJ_per_mol": 72.7, "centre": "Ge2", "centre's_charge": 0.46, "centre's_neighbours": [{"atoms": "Ge2–H5", "group": "H₂, which leaves", "length_ang": 3.418, "bond_order": 0, "charge": -0.47}, {"atoms": "Ge2–Ge1", "group": "GeH₃", "length_ang": 2.445, "bond_order": 0.96, "charge": 0.26, "angle_from_the_leaving_atom": 143}, {"atoms": "Ge2–Ge3", "group": "GeH₃", "length_ang": 2.451, "bond_order": 0.94, "charge": 0.22, "angle_from_the_leaving_atom": 89}, {"atoms": "Ge2–Ge4", "group": "GeH₃", "length_ang": 2.448, "bond_order": 0.95, "charge": 0.25, "angle_from_the_leaving_atom": 90}, {"atoms": "Ge2–O6", "group": "OH", "length_ang": 1.813, "bond_order": 0.8, "charge": -0.92, "hydrogen_bonds_accepted": 1, "angle_from_the_leaving_atom": 37}], "other_changing_bonds": [{"atoms": "H5–H19", "length_ang": 1.067, "bond_order": 0.46}, {"atoms": "O6–H19", "length_ang": 1.186, "bond_order": 0.45}]}, {"point": "the products' complex", "molecules": "Ge₄H₉O⁻ + H₂ + 3 H₂O", "free_energy_at_25_C_kJ_per_mol": {"ωB97M-V": 22.3, "PBE0-D3(BJ)": 25.3, "r²SCAN-D4": 13.3, "LC-ωPBE-D3(BJ)": 25.9, "ωB97M-V in C-PCM": 22.1}, "energy_without_thermal_terms_by_ωB97M-V_kJ_per_mol": -9.3, "centre": "Ge2", "centre's_charge": 0.49, "centre's_neighbours": [{"atoms": "Ge2–H5", "group": "H₂, which leaves", "length_ang": 3.814, "bond_order": 0, "charge": -0.0}, {"atoms": "Ge2–Ge1", "group": "GeH₃", "length_ang": 2.454, "bond_order": 0.94, "charge": 0.21}, {"atoms": "Ge2–Ge3", "group": "GeH₃", "length_ang": 2.453, "bond_order": 0.94, "charge": 0.22}, {"atoms": "Ge2–Ge4", "group": "GeH₃", "length_ang": 2.454, "bond_order": 0.94, "charge": 0.22}, {"atoms": "Ge2–O6", "group": "O", "length_ang": 1.784, "bond_order": 0.88, "charge": -0.95, "hydrogen_bonds_accepted": 3}], "imaginary_modes_counted_as_real_per_cm": ["59i", "28i"]}], "barrier": {"at_25_C_kJ_per_mol": {"ωB97M-V": 128.1, "PBE0-D3(BJ)": 130.8, "r²SCAN-D4": 126.8, "LC-ωPBE-D3(BJ)": 136.2, "ωB97M-V in C-PCM": 136.8}, "range_over_the_methods_kJ_per_mol": 10.0, "that_range_as_percent_of_ωB97M-V's_barrier": 8, "by_ωB97M-V_it_runs": "from the separate reactants to held point 1", "its_parts_by_ωB97M-V_kJ_per_mol": {"energy_in_a_vacuum": 71.5, "the_continuum": 2.9, "zero_point_energy": -0.4, "thermal_enthalpy": 0.6, "minus_T_times_entropy": 53.6}, "the_same_rise_by_the_structures'_B3LYP-D4_kJ_per_mol": 145.6}, "rates": [{"celsius": 25, "barrier_by_ωB97M-V_kJ_per_mol": 128.1, "log10_of_the_rate_per_second_with_1_mol_per_L_of_etchant": {"ωB97M-V": -9.6, "PBE0-D3(BJ)": -10.1, "r²SCAN-D4": -9.4, "LC-ωPBE-D3(BJ)": -11.1, "ωB97M-V in C-PCM": -11.2}, "log10_of_the_dilute_rate_constant_from_the_separate_reactants_by_ωB97M-V_L_per_mol_s": -9.6}, {"celsius": 80, "barrier_by_ωB97M-V_kJ_per_mol": 138.0, "log10_of_the_rate_per_second_with_1_mol_per_L_of_etchant": {"ωB97M-V": -7.5, "PBE0-D3(BJ)": -7.9, "r²SCAN-D4": -7.3, "LC-ωPBE-D3(BJ)": -8.7, "ωB97M-V in C-PCM": -8.8}}], "another_path": {"mechanism": "direct: no adduct of the new group was found to lie on the path", "points": ["the reactants' complex", {"point": "saddle 2", "what": "Between the two ends of its descents, Ge2–O9 forms, Ge2–H5 breaks, H20 moves from O7 to O8 and H23 moves from O8 to H5.", "unstable_mode_per_cm": "887i", "that_mode_mostly_changes": ["O8–H23", "H5–H23"], "free_energy_at_25_C_kJ_per_mol": {"ωB97M-V": 131.7, "PBE0-D3(BJ)": 127.8, "r²SCAN-D4": 118.6, "LC-ωPBE-D3(BJ)": 136.4, "ωB97M-V in C-PCM": 135.2}, "energy_without_thermal_terms_by_ωB97M-V_kJ_per_mol": 82.0, "centre": "Ge2", "centre's_charge": 0.41, "centre's_neighbours": [{"atoms": "Ge2–H5", "group": "H₂, which leaves", "length_ang": 2.385, "bond_order": 0.11, "charge": -0.33}, {"atoms": "Ge2–Ge1", "group": "GeH₃", "length_ang": 2.444, "bond_order": 0.95, "charge": 0.26, "angle_from_the_leaving_atom": 79}, {"atoms": "Ge2–Ge3", "group": "GeH₃", "length_ang": 2.438, "bond_order": 0.97, "charge": 0.28, "angle_from_the_leaving_atom": 79}, {"atoms": "Ge2–Ge4", "group": "GeH₃", "length_ang": 2.442, "bond_order": 0.95, "charge": 0.26, "angle_from_the_leaving_atom": 75}, {"atoms": "Ge2–O9", "group": "OH", "length_ang": 1.893, "bond_order": 0.64, "charge": -0.92, "hydrogen_bonds_accepted": 0, "angle_from_the_leaving_atom": 177}], "other_changing_bonds": [{"atoms": "H5–H23", "length_ang": 1.004, "bond_order": 0.5}, {"atoms": "O8–H23", "length_ang": 1.265, "bond_order": 0.39}]}, "the products' complex"], "barrier_at_25_C_kJ_per_mol": {"ωB97M-V": 131.7, "PBE0-D3(BJ)": 127.8, "r²SCAN-D4": 118.6, "LC-ωPBE-D3(BJ)": 136.4, "ωB97M-V in C-PCM": 135.2}}, "net_reaction": {"about": "That bond's reaction with the neutral reagent, between separate molecules in the continuum with no explicit water, each at 1 mol/L but for water, which is pure. Against eight measured equilibria, ωB97M-V's net reactions are 28 kJ/mol (109%) too favourable for the four in which HF replaces a borate's OH, and 6 (47%) off on average for the rest.", "smiles": "O + [GeH3][GeH]([GeH3])[GeH3] >> [H][H] + [OH][Ge]([GeH3])([GeH3])[GeH3]", "free_energy_at_25_C_kJ_per_mol": {"ωB97M-V": 9.2, "PBE0-D3(BJ)": 14.6, "r²SCAN-D4": 3.7, "LC-ωPBE-D3(BJ)": 13.9, "CCSD(T)": 12.6, "ωB97M-V in C-PCM": 7.8}, "energy_without_thermal_terms_by_ωB97M-V_kJ_per_mol": 23.7}, "other_saddles_or_held_points": {"about": "These are the structures' own B3LYP-D4 energies, with no thermal terms, above the reactants' complex. None is on the paths above.", "list": [{"between": ["the reactants' complex", "a side reaction's product"], "is_a_saddle": true, "energy_kJ_per_mol": 62.8, "changing_bonds_ang": ["Ge–Ge 2.81", "Ge–O 2.04"]}, {"between": ["intermediate 1", "an adduct"], "is_a_saddle": false, "energy_kJ_per_mol": 110.4, "changing_bonds_ang": ["Ge–H 3.91"]}]}, "starts_in_the_search": 8415, "doubts": ["Some of these results are doubtful; see the notes after them."], "series": ["Ge–H, with H or GeH₃ on the centre, in which what changes is the number of GeH₃ groups on the centre", "Ge–H, with OH or GeH₃ on the centre, in which what changes is the number of GeH₃ groups on the centre", "Ge–H, with F or GeH₃ on the centre, in which what changes is the number of GeH₃ groups on the centre", "Ge–H, with SiH₃ or GeH₃ on the centre, in which what changes is the number of GeH₃ groups on the centre", "M–H with three M′H₃ groups, in which what changes is the elements M and M′", "Ge(GeH₃)₃–H with each etchant"], "structures_ang": {"the separate cluster": ["Ge -1.952 -0.707 1.010", "Ge -0.328 0.468 -0.377", "Ge 1.312 1.591 1.034", "Ge 0.790 -1.099 -1.873", "H -2.678 0.264 1.966", "H -1.239 -1.776 1.866", "H -3.017 -1.417 0.147", "H -1.069 1.530 -1.226", "H 0.633 2.601 1.985", "H 2.067 0.556 1.895", "H 2.350 2.356 0.183", "H 1.827 -0.380 -2.762", "H 1.528 -2.177 -1.052", "H -0.224 -1.810 -2.795"], "the reactants' complex": ["Ge -2.446 0.562 0.357", "Ge -0.925 -0.792 -0.982", "Ge -2.203 -2.245 -2.464", "Ge 0.513 0.660 -2.310", "H -0.061 -1.679 -0.055", "O 2.811 2.477 3.295", "O -0.043 -0.712 2.906", "O 1.453 1.005 1.637", "O 2.857 -0.693 0.244", "H -3.196 -0.294 1.400", "H -1.699 1.690 1.098", "H -3.499 1.215 -0.566", "H -3.080 -1.399 -3.412", "H -1.272 -3.120 -3.333", "H -3.134 -3.186 -1.668", "H 1.656 -0.133 -2.980", "H 1.135 1.783 -1.455", "H -0.323 1.322 -3.428", "H 2.284 1.921 2.622", "H 0.519 -0.031 2.399", "H -0.390 -1.295 2.215", "H 0.906 1.537 1.041", "H 3.637 2.700 2.842", "H 2.202 -1.274 -0.168", "H 2.299 -0.019 0.766"], "held point 1": ["Ge 0.134 2.186 0.417", "Ge 1.086 0.151 1.384", "Ge -0.587 -1.315 2.417", "Ge 2.665 -1.036 -0.067", "H -0.938 -1.717 -1.389", "O 2.095 0.852 2.776", "O -2.258 1.400 -2.750", "O 0.161 -0.051 -2.834", "O -2.863 -0.373 -0.640", "H -1.404 2.117 0.394", "H 0.644 2.414 -1.019", "H 0.562 3.388 1.287", "H -0.194 -1.563 3.891", "H -1.983 -0.657 2.393", "H -0.677 -2.675 1.698", "H 3.076 -0.163 -1.271", "H 2.067 -2.352 -0.597", "H 3.937 -1.364 0.749", "H 2.566 0.146 3.245", "H -1.371 1.000 -2.893", "H -2.596 0.873 -1.991", "H 0.793 0.418 -2.267", "H -0.259 -0.749 -2.221", "H -2.590 0.014 0.207", "H -2.065 -0.945 -0.919"], "intermediate 1": ["Ge -0.015 2.478 -1.624", "Ge 0.798 0.696 -0.149", "Ge 2.974 1.222 0.823", "Ge 0.848 -1.496 -1.240", "H -2.627 0.199 0.723", "O -0.298 0.598 1.326", "O -2.856 0.094 -1.753", "O 0.208 -1.760 2.572", "O -2.329 -2.282 1.292", "H 1.066 3.570 -1.784", "H -1.278 3.130 -1.028", "H -0.352 1.932 -3.027", "H 2.918 2.552 1.605", "H 4.031 1.358 -0.293", "H 3.427 0.108 1.790", "H 1.883 -1.472 -2.387", "H 1.261 -2.599 -0.242", "H -0.520 -1.880 -1.843", "H -1.273 0.455 1.057", "H -2.076 -0.405 -2.041", "H -2.756 0.135 -0.751", "H 0.070 -0.866 2.160", "H 0.853 -2.192 1.991", "H -1.474 -2.251 1.769", "H -2.483 -1.325 1.052"], "saddle 1": ["Ge 0.979 0.982 2.774", "Ge -0.311 -0.282 1.126", "Ge 1.187 -1.749 -0.146", "Ge -2.092 -1.587 2.181", "H -2.227 0.070 -1.682", "O -1.052 0.954 0.027", "O -0.459 -0.538 -3.355", "O 0.796 2.695 -0.711", "O 1.501 1.459 -3.116", "H 0.078 1.968 3.550", "H 2.092 1.802 2.082", "H 1.648 0.037 3.796", "H 0.413 -2.635 -1.149", "H 2.227 -0.932 -0.943", "H 1.953 -2.689 0.812", "H -2.880 -2.406 1.135", "H -1.505 -2.575 3.214", "H -3.093 -0.667 2.916", "H -1.664 0.477 -0.872", "H -1.166 -0.306 -2.685", "H -0.099 -1.380 -3.034", "H 0.078 2.047 -0.428", "H 1.483 2.600 -0.034", "H 0.824 0.750 -3.194", "H 1.291 1.906 -2.264"], "the products' complex": ["Ge 0.163 1.762 1.930", "Ge -0.411 -0.196 0.567", "Ge -2.614 0.142 -0.459", "Ge -0.506 -2.172 2.019", "H 0.287 2.756 -1.745", "O 0.826 -0.442 -0.695", "O -0.012 -0.066 -3.138", "O 1.897 -2.825 -0.734", "O 2.854 1.204 -0.569", "H -0.786 1.894 3.144", "H 1.607 1.658 2.478", "H 0.071 3.077 1.124", "H -2.656 1.412 -1.339", "H -3.703 0.296 0.629", "H -3.017 -1.056 -1.350", "H -0.776 -3.461 1.206", "H -1.633 -2.042 3.070", "H 0.820 -2.384 2.787", "H -0.208 3.103 -2.207", "H 0.302 -0.204 -2.184", "H -0.201 0.882 -3.191", "H 1.463 -1.908 -0.707", "H 1.212 -3.427 -0.410", "H 2.064 0.570 -0.593", "H 2.957 1.428 0.367"], "saddle 2": ["Ge -0.642 -1.320 1.514", "Ge 1.351 -0.989 0.138", "Ge 1.076 -1.460 -2.238", "Ge 2.672 0.997 0.660", "H 0.013 0.860 -0.555", "O -1.071 2.683 1.058", "O -3.477 1.340 0.403", "O -1.962 0.746 -1.667", "O 2.468 -2.442 0.611", "H -0.902 -0.116 2.442", "H -1.898 -1.540 0.646", "H -0.459 -2.573 2.405", "H -0.388 -1.828 -2.562", "H 1.465 -0.237 -3.094", "H 1.971 -2.648 -2.660", "H 2.945 1.830 -0.611", "H 4.041 0.599 1.266", "H 1.951 1.901 1.682", "H -1.978 2.320 0.953", "H -2.951 1.041 -0.407", "H -3.499 0.564 0.981", "H -1.994 -0.173 -1.972", "H -0.854 0.800 -1.059", "H 2.662 -2.424 1.560", "H -0.540 2.069 0.505"]}, "notes_on_the_results": {"doubts": ["The highest point of the climb is held point 1, and no saddle, so the barrier is only a rough one."]}, "run_times": ["search by a learned potential (OrbMol-v2) plus a model of solvation (25 atoms): 686 s on 32 vCPUs (AMD EPYC).", "convergence of saddles, with the descents to their ends, by B3LYP-D4 in C-PCM water, in PySCF, 6 runs (25 atoms): 647 to 2,318 s each on 8 vCPUs (AMD EPYC, Intel Xeon).", "relaxation of the lowest candidates by B3LYP-D4 in C-PCM water, in PySCF, 5 runs (14 to 25 atoms): 34 to 727 s each on 8 vCPUs (AMD EPYC, Intel Xeon).", "vibrations by B3LYP-D4 in C-PCM water, in PySCF, 8 runs (14 to 25 atoms): 192 to 1,411 s each on 16 vCPUs (AMD EPYC, Intel Xeon).", "search by a learned potential (OrbMol-v2) plus a model of solvation, 3 runs (11 to 15 atoms): 23 to 298 s each on 16 vCPUs (AMD EPYC).", "relaxation of the lowest candidates by B3LYP-D4 in C-PCM water, in PySCF, 3 runs (2 to 11 atoms): 12 to 108 s each on 4 vCPUs (AMD EPYC).", "vibrations by B3LYP-D4 in C-PCM water, in PySCF, 3 runs (2 to 11 atoms): 4 to 101 s each on 4 vCPUs (AMD EPYC).", "search by a learned potential (OrbMol-v2) plus a model of solvation, 2 runs (2 to 3 atoms): 10 to 13 s each on 4 vCPUs (AMD EPYC).", "def2-TZVPD single points in PySCF, in four functionals in SMD water, and in ωB97M-V also in C-PCM and a vacuum, 11 runs (2 to 25 atoms): 5 to 1,084 s each on 4 vCPUs (AMD EPYC, Intel Xeon)."]}